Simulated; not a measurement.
{"formula": "Nb2Pd3Se8", "space_group": "Pbam", "property": "doping limits", "method": {"name": "r²SCAN supercells of the charged native defects, at one k-point, corrected for their size, and set against HSE06's band edges", "program": "VASP 6.6.1, with our DFT code for the band edges and the permittivity, and pydefect 0.10.1 for the correction", "known_error": "Where two crystals' limits differed by 0.75 eV or more, the one with the lower value had reached the higher measured carrier density in 26 of 26 p-type pairs, mostly against three oxides, and 36 of 47 n-type ones, and in wide gaps the limits can be too hopeful by 0.7 eV or more."}, "notes": ["The limits are from vacancies of Pd, Nb and Se; interstitial Pd, Nb and Se; the antisites Se on Pd, Se on Nb, Pd on Se, Nb on Se, Nb on Pd and Pd on Nb. Of the sites of Se, only three were calculated. Net charges are in brackets, with any spin. With its electrons paired, each is taken at its usual charges, or, if it has none, at growing charges of both signs, up to one that is too great for it, and beyond 4 only as far as its ions' full charges lead. Unpaired electrons are tried where one of those states has a level for them. A listed state needn't be the defect's stable one anywhere in the gap, and at a high charge may include carriers that the host traps beside it. The supercell has 78 atoms, and its images lie 10.8 Å apart. There, at one mean-value k-point, away from Γ, VASP relaxed 140 defect structures with PBEsol, and then, with r²SCAN, each defect's best at each charge that it held. A relaxation stops, often at its first step in the second functional, once it is predicted to gain under 4 meV more in the first or 8 meV in the second, and that gain is counted. One that runs out of steps may have up to 50 meV left. The size correction (after Kumagai and Oba) uses a static permittivity of 12.9 to 19.2 by axis.", "A limit is the Fermi level at which the first of these native defects costs nothing, and says nothing of whether a dopant dissolves or is shallow."], "values": {"host_band_gap_eV": 1.01, "p_type_limit_above_valence_band_eV": -0.52, "n_type_limit_below_conduction_band_eV": -0.87, "growth_for_these_limits": "the best for each doping", "are_only_lower_bounds": true}, "structure": {"cell": {"a": 11.029, "b": 15.384, "c": 3.592}, "sites": [["Pd", "2a", 0, 0, 0], ["Pd", "4g", 0.1398, 0.2776, 0], ["Nb", "4h", 0.2, 0.8776, 0.5], ["Se", "4g", 0.0316, 0.8427, 0], ["Se", "4g", 0.2227, 0.0011, 0], ["Se", "4h", 0.0672, 0.3756, 0.5], ["Se", "4h", 0.2341, 0.7131, 0.5]], "relaxed_in": "r²SCAN", "starting_structure": "a calculated one from the Materials Project"}, "ground_state": {"method": "r²SCAN", "program": "our DFT code", "energy_above_hull_meV_per_atom": 0, "magnetic_order": "none"}, "notes_on_the_results": {"notes": ["Aligned by the mean electrostatic potential, HSE06's valence-band top lies 0.25 eV below r²SCAN's, and its conduction-band bottom 0.05 eV above r²SCAN's, whose gap is 0.70 eV with the supercell's settings. The chemical potentials are bounded by the crystal's competing phases, calculated in our DFT code with r²SCAN at 0 K. Any lower form of its own formula is ignored.", "p-type limit: −0.52 eV, counted from the valence-band top into the gap, and so inside the band. Only with the Fermi level there would interstitial Nb (5+) and Nb on Pd (2+, spin 1/2) cost nothing. This is in the growth that favours p-type doping most, with chemical potentials, counted from the elements at 0 K, of −0.88 eV for Pd, −3.21 eV for Nb and −0.05 eV for Se, in equilibrium with solid PdSe₂ from the Materials Project.", "In that growth, with the Fermi level at the valence-band top, the formation energies, in the order in which the donors would pin it, are 2.58 eV for interstitial Nb (5+), 1.03 eV for Nb on Pd (2+, spin 1/2), 1.65 eV for Nb on Pd (3+), 2.34 eV for interstitial Nb (4+, spin 1/2), 1.22 eV for interstitial Pd (2+, spin 1), 1.32 eV for Se on Pd (2+), 2.62 eV for Se on Nb (3+), 1.07 eV for Se on Pd (+, spin 1/2), 2.16 eV for the Se vacancy (2+), 1.10 eV for interstitial Pd (+, spin 1/2), 1.11 eV for Nb on Pd (+), 5.59 eV for Nb on Se (5+), 5.15 eV for Nb on Se (4+, spin 1/2), 3.03 eV for Pd on Se (2+), 4.83 eV for Nb on Se (3+), 1.70 eV for the Se vacancy (+, spin 1/2), 1.96 eV for Se on Nb (+, spin 1), 4.84 eV for Nb on Se (2+, spin 3/2), 2.83 eV for Pd on Se (+, spin 1/2) and 5.16 eV for Nb on Se (+). Where a defect costs more at a greater charge, by these energies it never takes that charge with the Fermi level in the gap. Interstitial Nb (5+) has 5 Se at 2.48 to 2.71 Å and 1 Pd at 2.94 Å.", "n-type limit: −0.87 eV, counted from the conduction-band bottom into the gap, and so inside the band. Only with the Fermi level there would the Pd vacancy (2−) cost nothing. This is in the growth that favours n-type doping most, with chemical potentials, counted from the elements at 0 K, of −0.11 eV for Pd, −1.85 eV for Nb and −0.68 eV for Se, in equilibrium with solid NbPd₈ from OQMD and solid Pd₁₇Se₁₅ from the Materials Project. The limit depends on how stable solid NbPd₈ really is, for which only a predicted structure was used.", "In that growth, with the Fermi level at the conduction-band bottom, the formation energies, in the order in which the acceptors would pin it, are 1.74 eV for the Pd vacancy (2−), 2.73 eV for Pd on Nb (3−), 1.84 eV for the Se vacancy (2−), 5.52 eV for the Nb vacancy (5−), 2.36 eV for interstitial Se (2−), 2.40 eV for Pd on Nb (2−, spin 1/2), 4.87 eV for the Nb vacancy (4−, spin 1/2), 4.45 eV for the Nb vacancy (3−, spin 1), 1.54 eV for the Se vacancy (−, spin 1/2), 1.88 eV for the Pd vacancy (−, spin 1/2), 4.24 eV for the Nb vacancy (2−, spin 3/2), 2.17 eV for Pd on Nb (−), 2.22 eV for interstitial Se (−, spin 1/2), 3.64 eV for the Nb vacancy (−), 3.87 eV for Se on Nb (−) and 4.32 eV for Nb on Se (−). Where a defect costs more at a greater charge, by these energies it never takes that charge with the Fermi level in the gap. Around the Pd vacancy (2−), its 4 nearest Se (at first 2.45 Å away) move about 0.05 Å inwards.", "Se on Pd (4+), Se on Pd (3+), Se on Nb (2+), Pd on Se (4+), Pd on Se (3+), Nb on Se (7+) and Nb on Se (6+) are left out, since each doesn't hold that charge here, and takes electrons from the valence band or from distant atoms. Se on Pd (2−), Se on Pd (−), Se on Nb (3−), Se on Nb (2−), Pd on Se (2−), Pd on Se (−), Nb on Se (3−) and Nb on Se (2−) are left out, since each doesn't hold that charge here, and gives electrons to the conduction band or to distant atoms. Whether a defect holds a charge was tested only in PBEsol or r²SCAN, so a state that is left out might be held with the Fermi level between r²SCAN's band edge and HSE06's. Both limits lie beyond r²SCAN's own band edges, so such a state could pin the Fermi level sooner. A hole or an electron in a wide orbital that is made of a band's own states is taken to move with that band's edge from r²SCAN to HSE06. The formation energies above include that change, which is 0.51 eV for the Se vacancy (2+), 0.51 eV for interstitial Pd (2+, spin 1), 0.25 eV for interstitial Pd (+, spin 1/2), 0.51 eV for Se on Pd (2+), 0.25 eV for Se on Pd (+, spin 1/2), 0.25 eV for Se on Nb (+, spin 1), 1.02 eV for Se on Nb (3+), 0.51 eV for Pd on Se (2+), 0.25 eV for Pd on Se (+, spin 1/2), 0.51 eV for Nb on Se (5+), 0.25 eV for Nb on Se (4+, spin 1/2), 0.51 eV for Nb on Pd (3+), 0.11 eV for the Se vacancy (2−), 0.05 eV for the Se vacancy (−, spin 1/2), 0.22 eV for the Nb vacancy (5−), 0.05 eV for the Nb vacancy (3−, spin 1), 0.16 eV for the Nb vacancy (4−, spin 1/2), 0.22 eV for interstitial Se (2−), 0.11 eV for interstitial Se (−, spin 1/2), 0.11 eV for Pd on Nb (3−), 0.05 eV for Pd on Nb (2−, spin 1/2) and 0.11 eV for Nb on Se (−). Far inside a band, a charge state that wasn't calculated can form first. So may one that the defect doesn't hold at the band's edge. Such a limit can therefore be too hopeful, by up to about 1 eV.", "A separate study of the Pd vacancy found a state at a charge of +2 that isn't counted here. In the same growth it would put the p-type limit at −0.36 eV, so the one that is given may be too hopeful.", "The remaining notes are on the crystal's structure and ground state.", "At its size, the gap in r²SCAN is typically 20 to 40% too narrow, by our tests, and can be under half the real one."]}, "run_times": {"this_property": ["Our DFT code, r²SCAN single point (26 atoms, 20 k-points): 37 s on 4 vCPUs (Intel Xeon).", "Our DFT code, HSE06 single point with band energies (26 atoms, 24 k-points, bands at 4 k-points): 7.4 min on 32 vCPUs (Intel Xeon).", "Our DFT code, HSE06 single point (26 atoms, 24 k-points): 7.0 min on 32 vCPUs (Intel Xeon).", "Our DFT code, r²SCAN single point with band energies (26 atoms, 32 k-points, bands at 4 k-points): 84 s on 4 vCPUs (Intel Xeon).", "Our DFT code, r²SCAN DFPT Γ-point phonons, permittivity and Born charges with their ground state (26 atoms, 72 k-points, further k-points of its own for the field's response): 11 min on 16 vCPUs (Intel Xeon).", "pydefect, finite-size charge corrections, 184 runs: 2 to 3 s each on 4 vCPUs, summing to 6.3 min.", "Its runs, timed or not, include those on the perfect crystal, and any on an element, but not those behind its hull of competing phases."]}}